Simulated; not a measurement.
{"formula": "KPbFe2Cl8", "space_group": "P1", "property": "magnetic ground state among collinear orders", "method": {"name": "r²SCAN+U+rVV10 (U = 2.5 eV on Fe)", "program": "dft", "known_error": "On oxides and halides with a U in our tests, it told rightly whether a magnet has a net moment or is an antiferromagnet in 158 of 184, missed measured ordered moments by 0.3 μB on average, and gave an order to 10 of 11 that really have none. Its competing phases and elements may have used any of our builds. Put on one zero, their energies agreed within 0.13 meV per atom in nine of ten, but about one magnetic run in fifty ended in another state."}, "notes": ["The moments are spins alone, and a site's is that within a sphere whose radius is about 0.4 of its atom's shortest bond.", "A label such as Fe1 counts that element's sites, in the structure's order.", "The values with spin–orbit coupling rest on a further run, with no atom moved and the spins started along c. All the others leave it out.", "In our tests on five chlorides and bromides, the gap in r²SCAN with a U was up to 1.5 eV too narrow.", "With a U, an order of the d orbitals can distort a crystal far more than it really does."], "caution": "Some of these results are doubtful; see the notes after them.", "structure": {"cell": {"a": 5.226, "b": 6.69, "c": 10.251, "alpha": 88.97, "beta": 89.56, "gamma": 68.65}, "sites": [["K", "1a", 0, 0, 0], ["Pb", "1a", 0.0124, 0.9814, 0.5318], ["Fe", "1a", 0.2061, 0.4105, 0.2663], ["Fe", "1a", 0.6841, 0.6266, 0.755], ["Cl", "1a", 0.1149, 0.763, 0.2666], ["Cl", "1a", 0.153, 0.6783, 0.7374], ["Cl", "1a", 0.3544, 0.2822, 0.4666], ["Cl", "1a", 0.3655, 0.2741, 0.0748], ["Cl", "1a", 0.6185, 0.7576, 0.5378], ["Cl", "1a", 0.6273, 0.7315, 0.9649], ["Cl", "1a", 0.819, 0.3471, 0.2731], ["Cl", "1a", 0.8381, 0.2488, 0.7435]], "relaxed_in": "r²SCAN+U+rVV10 (U = 2.5 eV on Fe)", "starting_structure": "a calculated one from the Alexandria database"}, "values": {"magnetic_order": "antiferromagnetic", "kind_of_order_is_decided_in_this_method": true, "net_moment_μB_per_formula_unit": 0.0, "site_moments_μB": {"Fe1": [3.9, -3.9], "Fe2": [3.48, -3.48], "Cl3": [0.12, -0.12], "Cl4": [0.14, -0.14], "Cl6": [0.05, -0.05], "Cl7": [0.14, -0.14], "Cl1": [0.12, -0.12]}, "with_spin_orbit": {"sizes_of_spin_moments_μB": {"Fe": {"from": 3.48, "to": 3.9}}}, "without_it_on_the_same_k_points": {"sizes_of_spin_moments_μB": {"Fe": {"from": 3.48, "to": 3.9}}}, "list_of_orders": [{"order": "the ground state's order (spins opposed in all of the Fe1–Fe1 pairs at 5.23 Å, all of the Fe2–Fe2 pairs at 5.23 Å, none of the Fe1–Fe2 pairs at 5.64 Å and all at 5.84 Å)", "energy_meV_per_magnetic_atom": -15.8}, {"order": "spins opposed in all of the Fe1–Fe1 pairs at 5.23 Å, all of the Fe2–Fe2 pairs at 5.23 Å, all of the Fe1–Fe2 pairs at 5.64 Å and all at 5.84 Å", "energy_meV_per_magnetic_atom": -15.8}, {"order": "spins opposed in all of the Fe1–Fe1 pairs at 5.23 Å, all of the Fe2–Fe2 pairs at 5.23 Å, all of the Fe1–Fe2 pairs at 5.64 Å and none at 5.84 Å", "energy_meV_per_magnetic_atom": -15.8}, {"order": "parallel spins", "energy_meV_per_magnetic_atom": 0}]}, "ground_state": {"method": "r²SCAN+U+rVV10", "program": "dft", "energy_above_hull_meV_per_atom": 69}, "notes_on_the_results": {"notes": ["By their coarse meshes of k-points, the list's energies can be several meV off.", "The crystal's relaxation began in space group C2/m with 12 atoms in the primitive cell, and didn't keep that symmetry.", "Spins are opposed in all of the Fe1–Fe1 pairs at 5.23 Å and in all of the Fe2–Fe2 pairs at 5.23 Å. The pairs that Cl bridges at over 140° are Fe–Cl–Fe at 5.23 Å (164°), all opposed.", "This is the lowest state found from 24 collinear starts. The list's distances and energies, per Fe, are from rougher runs with fewer k-points, on one structure close to the final one. With the two compared states relaxed and with the full k-points, this state lies 13.2 meV per Fe below parallel spins. The list leaves out further states, from −1.1 up.", "The electrons with a U may settle in several states, and this is the lowest that a search found in this cell. The orbitals with a U have less symmetry than the starting structure, and the atoms were free to follow."]}}